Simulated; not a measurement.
{"series": "Core levels after a step on hydroxylated wurtzite ZnO(10-10), with 3.0 terminal OH, 3.0 bridging OH and 3.0 H₂O per nm²: SiH₂L₂ binds at O–H and loses L as HL", "what_changes": "the ligand L", "about": "These values are gathered from the members' own records, and the series may have further members that aren't given here. A pair of members is compared in the methods that have both. The methods disagree on it if two put it in opposite orders, each by more than any stated margin, and it's otherwise too close to tell if one is within that margin. Signs are counted likewise. A percentage is null where the mean size is within the margin. Agreement between methods doesn't show that they're right.", "quantities": [{"quantity": "Si 2p3/2 binding energy from the clean face's vacuum level, in eV", "methods_and_checks": ["Plane-wave PAW DFT in VASP 6.6.1, as the difference of total energies with and without a core hole, corrected on a surface for the hole's periodic images. Each functional takes the same structure, which r²SCAN+rVV10 in our DFT code relaxed, mostly from a learned potential's proposal. Each element's binding energies are tied to one measured line, so the functionals' agreement on their size shows little, and it's their changes between members that test them. The runs have a frozen core, and on our test molecules r²SCAN's 2p shifts of Al, Si, P and S were on average 6 to 7% larger than all-electron PySCF's, by up to 0.6 eV, and some metals' were off by as large a share or more. A small shift whose initial- and final-state parts nearly cancel can be off by a larger one. A member with unlike atoms of an element gives the sort that its note names. Unless the quantity names an element, that atom can be of another element from one member to the next, as the one that binds comes first. Outside metals each face has its own zero, its vacuum level, so a change of binding energy between faces includes that of their potentials, and spectra wouldn't show it as it stands. Members can differ in their site and coverage, and their own records have the known errors."], "members": [{"member": "Cl", "note": "2p3/2 of Si in ClH2Si, bonded to 2 H and Cl, and to O of the surface; its sort is unchecked against measurements", "r²SCAN": 106.53, "HSE06": 106.63, "PBEsol": 106.35}, {"member": "NEt₂", "note": "2p3/2 of Si in C4H12NSi, bonded to 2 H and N, and to O of the surface; its sort is unchecked against measurements", "r²SCAN": 105.45, "HSE06": 105.53, "PBEsol": 105.31}], "agreement": {"margin": 0.1, "all methods": {"on_each_member's_sign": {"agree": 2, "disagree": 0}, "on_each_pair's_order": {"agree": 1, "disagree": 0}}, "HSE06 against r²SCAN": {"on_each_member's_sign": {"agree": 2, "disagree": 0}, "on_each_pair's_order": {"agree": 1, "disagree": 0}, "mean_difference": 0.09, "mean_absolute_difference_as_percent_of_the_mean_size": 0.1, "mean_absolute_difference_in_changes_between_members_as_percent_of_their_mean_size": 1.9}, "PBEsol against r²SCAN": {"on_each_member's_sign": {"agree": 2, "disagree": 0}, "on_each_pair's_order": {"agree": 1, "disagree": 0}, "mean_difference": -0.16, "mean_absolute_difference_as_percent_of_the_mean_size": 0.2, "mean_absolute_difference_in_changes_between_members_as_percent_of_their_mean_size": 3.7}}}, {"quantity": "shift from the substrate's own line, of a surface atom that the species has changed, in eV", "methods_and_checks": ["Plane-wave PAW DFT in VASP 6.6.1, as the difference of total energies with and without a core hole, corrected on a surface for the hole's periodic images. Each functional takes the same structure, which r²SCAN+rVV10 in our DFT code relaxed, mostly from a learned potential's proposal. Each element's binding energies are tied to one measured line, so the functionals' agreement on their size shows little, and it's their changes between members that test them. The runs have a frozen core, and on our test molecules r²SCAN's 2p shifts of Al, Si, P and S were on average 6 to 7% larger than all-electron PySCF's, by up to 0.6 eV, and some metals' were off by as large a share or more. A small shift whose initial- and final-state parts nearly cancel can be off by a larger one. A member with unlike atoms of an element gives the sort that its note names. Unless the quantity names an element, that atom can be of another element from one member to the next, as the one that binds comes first. Outside metals each face has its own zero, its vacuum level, so a change of binding energy between faces includes that of their potentials, and spectra wouldn't show it as it stands. Members can differ in their site and coverage, and their own records have the known errors."], "members": [{"member": "Cl", "note": "1s of surface O bonded to Zn, and to Si of the species; its sort is unchecked against measurements", "r²SCAN": 0.78, "HSE06": 0.78, "PBEsol": 0.73}, {"member": "NEt₂", "note": "1s of surface O bonded to Zn, and to Si of the species; its sort is unchecked against measurements", "r²SCAN": 0.3, "HSE06": 0.29, "PBEsol": 0.27}], "agreement": {"margin": 0.1, "all methods": {"on_each_member's_sign": {"agree": 2, "disagree": 0}, "on_each_pair's_order": {"agree": 1, "disagree": 0}}, "HSE06 against r²SCAN": {"on_each_member's_sign": {"agree": 2, "disagree": 0}, "on_each_pair's_order": {"agree": 1, "disagree": 0}, "mean_difference": -0.005, "mean_absolute_difference_as_percent_of_the_mean_size": 0.9, "mean_absolute_difference_in_changes_between_members_as_percent_of_their_mean_size": 2.1}, "PBEsol against r²SCAN": {"on_each_member's_sign": {"agree": 2, "disagree": 0}, "on_each_pair's_order": {"agree": 1, "disagree": 0}, "mean_difference": -0.04, "mean_absolute_difference_as_percent_of_the_mean_size": 7.4, "mean_absolute_difference_in_changes_between_members_as_percent_of_their_mean_size": 4.2}}}]}